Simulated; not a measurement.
{"formula": "CsGaS3", "space_group": "P2_1/c", "property": "lattice thermal conductivity", "of": {"temperature_K": 600}, "method": {"name": "the phonons' Boltzmann equation with three-phonon, four-phonon and isotope scattering, and wave-like tunnelling between branches, on forces from r²SCAN+rVV10", "program": "The DFT code, phono3py 4.13 and FourPhonon 1.3, with our own scripts for the force constants", "known_error": "In our tests near 300 K, some in PBEsol, crystals that were too anharmonic for this method or had imaginary modes came out at 0.3 to 4 times the measured value."}, "notes": ["The crystal is taken as perfectly ordered, and any mixing of its elements on one kind of site, as in a solid solution, would usually lower the conductivity, and greatly if their masses differ widely.", "An element's sites are numbered in the order in which the structure lists them.", "Wavevectors q are in the reciprocal axes of the conventional cell.", "The remaining notes are on the crystal's structure and ground state.", "The gap in r²SCAN+rVV10 is typically 20 to 30% too narrow, by our tests."], "caution": "Some of these results are doubtful; see the notes after them.", "structure": {"cell": {"a": 7.489, "b": 12.443, "c": 6.373, "beta": 107.95}, "sites": [["Cs", "4e", 0.2444, 0.0829, 0.2112], ["Ga", "4e", 0.3136, 0.7278, 0.3623], ["S", "4e", 0.0554, 0.6733, 0.8678], ["S", "4e", 0.1977, 0.5818, 0.1453], ["S", "4e", 0.4882, 0.6724, 0.6992]], "relaxed_in": "r²SCAN+rVV10", "starting_structure": "a calculated one from the Materials Project"}, "values": {"conductivity_W_per_m_K": null}, "ground_state": {"method": "r²SCAN+rVV10", "program": "dft", "energy_above_hull_meV_per_atom": 13, "magnetic_order": "none"}, "notes_on_the_results": {"notes": ["The conductivity isn't settled, since at 600 K the calculated widths of its phonons are on average 10.0% of their frequencies, and we trust this perturbation theory only up to 8%. Without four-phonon scattering, whose calculated rates are unsure once they are so high, the mean width would be 5.5%. The fitted force constants give no imaginary phonon.", "The solution itself came to 0.37 W/(m K), as a mean over directions. That and the figures below may be far off, and count as no values. In our tests, crystals that were too anharmonic mostly came out at 0.4 to 0.9 times their measured conductivities, but CuI at 4 times. The force constants were fitted to the forces in 70 randomly displaced supercells, with Born charges found by perturbation theory with r²SCAN.", "By direction, the solution came to 0.29 W/(m K) along a, 0.32 along b and 0.52 along c, and its principal values are 0.28, 0.32 and 0.52. The lowest lies 7° from the normal to b and c.", "The heat capacity is 1.43 MJ/(m³ K). In displacements as large as classical thermal motion's, the cubic forces are 29% of the harmonic ones. The strongest bonds set that figure, which says little of a loosely held atom. Over all the modes, most of which carry little heat, the phonons' widths are on average 10.0% of their frequencies, and would be 5.5% without four-phonon scattering. Four-phonon collisions make 27% of the scattering of those that carry the heat.", "Half of the heat is carried by phonons below 28 cm⁻¹, and nine tenths below 126, in a spectrum that reaches 489 and whose widest gap runs from 191 to 309. Half is carried by free paths of over 2.3 nm, in modes that hold 1.5% of the heat capacity. Half is carried by phonons that are faster than 1.5 km/s, and half by those that live longer than 2.1 ps. These medians follow whichever modes still carry the heat, so more scattering can raise them.", "By frequency, in steps of 20 cm⁻¹ from zero, the shares of the heat are 32, 27, 13, 6, 1, 3, 11, 1 and 1%, with 5% above 180. By branch, counted from the lowest at each wavevector, the first 6 carry 16, 20, 18, 3, 2 and 1%, and the other 54 together 41%.", "These are the 8 modes with the largest shares of the heat on this mesh of 315 wavevectors, each with its number of equivalent wavevectors, its frequency, speed and lifetime, and their joint share: branch 3 at q = (0, 1/5, 0), ×2, 15 cm⁻¹, 2.8 km/s, 14 ps, 4.0%; branch 3 at q = (1/7, 0, 0), ×2, 17 cm⁻¹, 2.5 km/s, 10 ps, 3.1%; branch 3 at q = (1/7, 1/5, 0), ×4, 24 cm⁻¹, 2.5 km/s, 5.1 ps, 2.5%; branch 3 at q = (0, 1/5, 1/9), ×4, 23 cm⁻¹, 2.6 km/s, 4.3 ps, 2.1%; branch 2 at q = (0, 1/5, 1/9), ×4, 16 cm⁻¹, 1.8 km/s, 8.4 ps, 1.9%; branch 2 at q = (1/7, 1/5, 0), ×4, 13 cm⁻¹, 1.4 km/s, 11 ps, 1.7%; branch 2 at q = (1/7, 0, 0), ×2, 12 cm⁻¹, 1.8 km/s, 11 ps, 1.6%; branch 2 at q = (0, 1/5, 0), ×2, 10 cm⁻¹, 1.8 km/s, 12 ps, 1.6%. The modes nearest Γ also stand for the longer waves that the mesh misses, so their shares, and those of the lowest frequencies, depend on the mesh. The four-phonon rates are sampled at random, so the lifetime and share of a mode that is scattered mostly that way can be far off.", "It would be 23% higher without four-phonon scattering, the same with one isotope of each element, and the same by relaxation times, which treat every collision as resisting the flow. Tunnelling between modes gives 48% of it, or 0.18 W/(m K), which is left out of the shares of the heat above. Our own correction for the longest sound waves, which phono3py's mesh samples poorly, gives 7% of the conductivity. In grains of 100 nm, whose walls scatter every phonon, it is 0.36 W/(m K), or 97% as much. That includes 0.18 W/(m K) of tunnelling, which was calculated again with the walls' scattering added to the modes' widths. Of the heat in those grains, tunnelling aside, half is carried below 31 cm⁻¹ and nine tenths below 128, and the lowest three branches carry 51%. With tunnelling, the conductivity within such a grain is 0.27 W/(m K) along a, 0.30 along b and 0.51 along c. Tunnelling isn't calculated again for the mean values without four-phonon scattering and with one isotope of each element, but is held at 0.18 W/(m K).", "By the fitted force constants, the lowest optical mode at Γ is 31 cm⁻¹, moving the atoms mostly along c, with 91% of its kinetic energy on Cs; and the lowest mode of the waves that double the cell, at q = (0, 1/2, 0), is 20 cm⁻¹, moving the atoms mostly along c, with 48% of its kinetic energy on Cs, 29% on S (11% on S3) and 22% on Ga. Under 40 cm⁻¹ the fit can be off by tens of cm⁻¹, and can hide a weak instability. A mode can be low because its atoms are heavy, so these shares needn't show which atom is held most loosely.", "At 600 K its phonons are strongly damped. Heat then also shifts their frequencies, which is left out, and can change the value by a third or more.", "A separate calculation of its harmonic spectrum, by frozen waves, found no imaginary mode at its own wavevectors."]}, "run_times": {"this_property": ["Drawing of randomly displaced supercells: 2 s on 4 vCPUs (Intel Xeon).", "r²SCAN+rVV10 single point, 74 runs: from 10 s (60 atoms, 12 k-points) to 39 s (100 atoms, 2×2×2 k-mesh) on 16 vCPUs (AMD EPYC), summing to 22 min.", "r²SCAN DFPT permittivity and Born charges with their ground state (20 atoms, 40 k-points, further k-points of its own for the field's response): 30 s on 16 vCPUs (AMD EPYC).", "phono3py and FourPhonon, phonon Boltzmann transport with three-phonon scattering and randomly sampled four-phonon processes, after a fit of force constants to given forces (20 atoms, 315 three-phonon q-points): 4.2 min on 16 vCPUs (AMD EPYC).", "Together these used 7.3 vCPU-hours."]}}